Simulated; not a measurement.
{"formula": "BaLaAgTeS2", "space_group": "Cmcm", "property": "dielectric response", "method": {"name": "r²SCAN perturbation theory for the field, and r²SCAN+rVV10 finite displacements for the vibrations, at 0 K", "program": "dft", "known_error": "In our tests against measurements, in r²SCAN, electronic permittivities over 5, in transition metals' compounds, were typically 16% too high (12 crystals), and static ones under 20 in those compounds were 13% off (10, mostly measured at room temperature)."}, "notes": ["The indices and the reflectance, at normal incidence, hold well below the gap and above the vibrations, and the polarisability is by Clausius and Mossotti's relation. A single permittivity is a mean over directions, and the single index and the reflectance follow from the mean electronic permittivity. The principal indices are listed lowest first, and the birefringence is their spread.", "Tensors have x along a and y in the plane of a and b, and a Born tensor is that of the atom at its site's listed position, with a row for each direction of the field.", "The listed frequencies are harmonic, at Γ and transverse, with each degenerate set given once. Stability away from Γ wasn't calculated.", "The values leave out spin–orbit coupling.", "The remaining notes are on the crystal's structure and ground state.", "r²SCAN+rVV10 puts Cu's and Ag's filled d levels too high, so such a compound's gap is typically 0.6 to 1.1 eV too narrow, and can close."], "values": {"static_permittivity": 14.1, "electronic_permittivity": 5.9, "ionic_permittivity": 8.17, "refractive_index": 2.43, "principal_refractive_indices": [2.321, 2.444, 2.521], "birefringence": 0.2, "reflectance_below_the_gap": 0.174, "electronic_polarisability_Å3_per_formula_unit": 26.9, "static_permittivity_tensor": [[15.8, 0, 0], [0, 10.6, 0], [0, 0, 15.8]], "electronic_permittivity_tensor": [[6.35, 0, 0], [0, 5.38, 0], [0, 0, 5.97]], "born_charges_e": [{"site": "Ag", "mean": 0.47, "tensor": [[0.48, 0, 0], [0, 0.53, 0], [0, 0, 0.41]]}, {"site": "Ba", "mean": 2.87, "tensor": [[2.94, 0, 0], [0, 3.59, 0], [0, 0, 2.09]]}, {"site": "La", "mean": 3.8, "tensor": [[4.62, 0, 0], [0, 2.19, 0.13], [0, -0.31, 4.59]]}, {"site": "Te", "mean": -2.16, "tensor": [[-1.85, 0, 0], [0, -2.08, 0], [0, 0, -2.55]]}, {"site": "S", "mean": -2.49, "tensor": [[-3.09, 0, 0], [0, -2.11, 0.42], [0, 0.58, -2.27]]}], "infrared_active_frequencies_cm-1": [24, 64, 72, 80, 84, 102, 107, 121, 123, 135, 144, 165, 176, 223, 224, 248], "permittivity_that_each_adds": [0.83, 0.1, 0.08, 0.06, 0.24, 0.38, 0.54, 0.2, 0.98, 0.69, 0.29, 2.29, 0.95, 0.49, 0.06, 0.0], "other_optical_frequencies_cm-1": [42, 48, 55, 59, 76, 79, 100, 103, 135, 139, 162, 184, 185, 216, 233, 235, 236], "highest_polar_longitudinal_frequency_cm-1": 258}, "structure": {"cell": {"a": 4.296, "b": 14.664, "c": 11.53}, "sites": [["Ag", "4c", 0, 0.4837, 0.25], ["Ba", "4c", 0, 0.784, 0.25], ["La", "4a", 0, 0, 0], ["Te", "4c", 0, 0.1028, 0.25], ["S", "8f", 0, 0.3785, 0.0751]], "relaxed_in": "r²SCAN+rVV10", "starting_structure": "a calculated one from the Open Quantum Materials Database"}, "ground_state": {"method": "r²SCAN+rVV10", "program": "dft", "energy_above_hull_meV_per_atom": 91, "magnetic_order": "none"}, "notes_on_the_results": {"notes": ["Of the 8.17 that the ions add to the mean permittivity, 2.29 comes from the vibration at 165 cm⁻¹ (kinetic energy 78% S and 14% La), 0.98 from that at 123 cm⁻¹ (63% La and 34% Te) and 0.95 from that at 176 cm⁻¹ (74% S and 23% La). The lowest vibration that adds 0.1 or more is at 24 cm⁻¹ (39% Ba, 34% La and 18% Te), and adds 0.83. The polar vibrations' mean frequency, weighted by what each adds and taken over inverse squares, is 66 cm⁻¹.", "The lowest optical vibration's kinetic energy is 39% Ba, 34% La and 18% Te, and the highest one's 87% S.", "The structure's symmetry forbids piezoelectricity."]}, "run_times": {"this_property": ["r²SCAN+rVV10 finite-difference Γ-point phonons with their ground state (12 atoms, 40 k-points): 45 s on 16 vCPUs (AMD EPYC).", "r²SCAN DFPT permittivity and Born charges with their ground state (12 atoms, 40 k-points, further k-points of its own for the field's response): 24 s on 16 vCPUs (AMD EPYC).", "Together these used 18 vCPU-minutes."]}}